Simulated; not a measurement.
{"defect": "a vacancy of O", "passivant": "H", "place": "0.0 Å into the amorphous SiO₂ from interface 1, relaxed Si₀.₅Ge₀.₅(001) under SiO₂", "stack": "SiO₂ on relaxed Si₀.₅Ge₀.₅(001)", "series": ["the passivants of one O vacancy (at O143, a vacancy of O) in a stack of SiO₂ on relaxed Si₀.₅Ge₀.₅(001), by the passivant", "H, at the vacancy that O143 leaves in a stack of SiO₂ on relaxed Si₀.₇₅Ge₀.₂₅(001), and in stacks of the same bonding, by the channel's share of Ge"], "model": "The clean cell has 212 atoms and is 11.1 × 11.1 Å in the plane. It repeats 18 Å of Si₀.₅Ge₀.₅ and 12 Å of amorphous SiO₂, with no vacuum. In the plane the Si₀.₅Ge₀.₅ has r²SCAN's lattice constant (a = 5.550 Å). The alloy is ordered, but its atoms that bond to the film's anions are all Si, and those that bear H are Ge. Its band edges are those of a 16-atom cell, which in r²SCAN lay within 0.06 eV (about 10% of the gap) of the mean of six random 64-atom ones. The film is one small, fully bonded network of about 2.2 g/cm³, which stands in for the glass. The channel's atoms with one, two and three bonds to O number 5, 2 and 1 at interface 1, and 4, 3 and 2 at interface 2. The cell is one of 48 networks that were annealed by switching bonds under a model of springs, with four H atoms on chosen sorts of site. The learned potential PET-MAD relaxed the lowest, and r²SCAN chose among eight for a low energy, a clean gap, a small field in the channel and a usual density. The cell was aged until 47 anneals and pushes with PET-MAD proposed nothing that r²SCAN put 0.01 eV lower. r²SCAN then relaxed its atoms and its period. A real interface has many local structures, and this is only one.", "method": "Plane-wave PAW DFT in our DFT code, with waves that fade out about a cutoff of 510 eV and end at 561, the one k-point (¼, ¼, ¼) and 0.01 eV of Gaussian smearing. The meta-GGA r²SCAN and the screened hybrid HSE06 each relaxed all the atoms, at a fixed lattice. The learned potential PET-MAD, which knows no charge, relaxed 48 starts of the bare defect and 48 with the passivant, and proposed their forms. Rough neutral single points, and then the relaxed states' orbitals, suggested which charges could be stable with the Fermi level between about -1.6 and 2.5 eV on HSE06's scale below. No charge past ±4 was tried, nor past ±2 in a cell that differs from the clean one only by an O atom or an added H. r²SCAN relaxed the likeliest forms, and any that were built by rule, with the charge +2, +1, 0, −1 or −2 when bare and +1, 0 or −1 with the passivant. In each charge that the bare defect or the passivated one held, it also relaxed any new form among the lowest two that another learned potential found from those forms and 32 or more distortions. For the bare and the passivated defect that search had two rounds, whose starts and forms are counted together, repeats included. The second had more and other distortions, and handed up to twice as many forms to r²SCAN. HSE06 relaxed the lowest of them, and further starts. Each charge's lowest state was then solved again with a free spin and a search for lower electronic states. A charge counts only if it stays at the defect, and its periodic images are removed by this study's own solution of Komsa and Pasquarello's model for layered dielectrics. The single points are only of the charges that HSE06 holds. So small a cell can't show a shallow level. A layer's band edges are calculated apart, in the same functional on a k-mesh, and lined up by the potential at its inner atoms. They are the bulk material's, and lack a thin layer's confinement, though a monolayer's are those of the lone sheet. A crystal's have r²SCAN's shift from spin–orbit coupling, which nothing else has, and a glass's lie in the tails of its bands. No energy has vibrations or temperature.", "known_errors": "Against 10 measured activation energies of H₂'s reaction with dangling bonds and of the H's loss, with zero-point terms, HSE06 was 0.35 eV off on average (16% of their size). That missed our marks, but beat predicting no change between like cases. The others' mean misses were: HISS 0.36 eV (17%), r²SCAN 0.39 eV (18%). At the Si and Ge of a channel, its barriers counted from H₂ in the gas were on average 0.33 eV too low (21%), and its energies to free an H atom 0.48 eV too high (18%). Some of the measured barriers count from H₂ dissolved in the oxide, which could move that first error by 0.1 eV (6%) either way. Those are all in Si, SiGe, SiC or SiO₂, and no other material's, passivant's or step's energy was checked. r²SCAN's anharmonic X–H stretches were on average 2.6% from 12 measured ones, some of them on free surfaces. That failed our check, as it did no better between like cases than predicting no change. Against 10 measured levels of dangling bonds at Si and SiC under SiO₂, HSE06 was 0.58 eV off on average (28% of the gap). That failed our check, as it did no better between like cases than predicting no change. On Si its +1/0 levels were on average 0.31 eV too low (28%), and its 0/−1 levels 0.13 eV too high (12%). On SiC those of a C adatom over a second-layer C, which may not be the measured centre, were 2.01 eV too high (62%). Against 46 measured levels of main-group defects in bulk crystals, placed in the middle of such stacks' channels, HSE06 gave a value for 43, and was 0.13 eV off on average (7% of the gap). That missed our marks, but beat predicting no change between like cases. Against 24 measured levels of transition metals placed likewise, HSE06 was 0.18 eV off on average (13% of the gap). That passed our check. Against 9 measured levels in insulators, which are less surely assigned, HSE06 gave a value for 7, and was 0.54 eV off on average (8% of the insulator's calculated gap), mostly too low. That missed our marks, but beat predicting no change between like cases. Against 36 measured valence offsets at insulators, HSE06 was 0.73 eV off on average (36% of their size), mostly too low. That missed our marks, but beat predicting no change between like cases. HSE06's isotropic hyperfine couplings were a median of 22% from 9 measured ones. That missed our marks, but beat predicting no change between like cases. This stack's HSE06 barrier for electrons from Si₀.₅Ge₀.₅ into amorphous SiO₂, as a mean over its interfaces, is 0.82 eV (27%) under one laboratory's measurement. A 4×4 k-mesh moved r²SCAN's formation energies of seven defects by up to 0.03 eV (about 1%) in a stack on Si that is 12 Å wide, and a Si vacancy's by 0.18 eV (about 5%) in one of 11 Å. The search for forms had one round unless the method says two, and it can miss a lower one, above all in a glass. After one round, a harder search put some charge over 0.1 eV lower in r²SCAN in 18 of 70 random defects, by 0.55 eV on average (19% of those formation energies) and up to 1.3. After two, a third round did so in 8 of 50 others, by 0.47 eV on average (23% of those formation energies) and up to 1.0. A state with fewer than two unpaired electrons had our DFT code's light search for lower electronic states, and its standard one lowered none of 180 such states. In 139 defects, VASP's r²SCAN levels on the same structures differed by 0.02 eV on average (0.8% of the first layer's HSE06 gap). In 73 cases drawn at random, a wider search from another seed found a passivated form over 0.1 eV lower in r²SCAN for 21, by up to 3.44 eV (74% of its binding energy). In 69 cases, VASP's r²SCAN binding energy on the same structures differed by 0.03 eV on average (0.5%).", "notes": ["The lone interstitial: In HSE06's charge +1 it brings the new bonds Si53–H213 and Si62–H213. In HSE06's charge −1 it brings the new bond Si53–H213.", "Bare: The defect may have further levels in its own layer's wider gap, since a charge whose orbital lies in the bands of Si₀.₅Ge₀.₅ can't be kept on it here.", "Bare: At a level outside the gap of Si₀.₅Ge₀.₅, one of the two charges would in time give its carrier to those bands. It stays at the defect here, since this thin cell's gap is wider or its own atoms hold it."], "conventions": "Edges, levels and orbitals count from each functional's own valence edge of Si₀.₅Ge₀.₅, where that layer comes nearest to the bare defect, though a lone interstitial inside that layer counts from the edge at its own place. A built-in field makes that edge vary with depth, which moves any energy that changes the charge. A binding energy is what it takes to remove the passivant, and a reaction energy is negative where passivation gives energy off. An energy at an edge or at mid-gap has the Fermi level there in Si₀.₅Ge₀.₅, and each defect in its lowest held charge. Atoms keep their numbers in the clean stack, added ones follow those, and z runs across the layers. Each near atom is at its periodic image nearest the defect, so a bond may cross the cell's edge. An IAO charge is an atom's charge in our DFT code's intrinsic atomic orbitals.", "band_edges_eV": {"HSE06": {"Si₀.₅Ge₀.₅": {"valence": 0.0, "conduction": 0.93}, "amorphous SiO₂": {"valence": -4.28, "conduction": 3.2}}, "HISS": {"Si₀.₅Ge₀.₅": {"valence": 0.0, "conduction": 1.18}, "amorphous SiO₂": {"valence": -4.83, "conduction": 3.71}}, "TASK": {"Si₀.₅Ge₀.₅": {"valence": 0.0, "conduction": 0.9}, "amorphous SiO₂": {"valence": -4.03, "conduction": 4.47}}, "r²SCAN": {"Si₀.₅Ge₀.₅": {"valence": 0.0, "conduction": 0.6}, "amorphous SiO₂": {"valence": -3.65, "conduction": 2.71}}, "G₀W₀ from HSE06, in the bulk crystal, on HSE06's scale, with no like correction to the defect's levels": {"known_error": "G₀W₀'s edges aren't shown to be better than the hybrids'. It has no vertex terms or vibrations, its gap of Si is 1.41 eV, or 26% over the 1.12 measured at room temperature, and a start from r²SCAN made seven crystals' gaps 6 to 15% narrower.", "Si₀.₅Ge₀.₅": {"valence": -0.55, "conduction": 0.62}}}, "binding_energy_eV": {"against a free H atom": {"with both in charge 0": {"HSE06": 1.01, "HISS": 1.03, "r²SCAN": 1.16}, "with both in charge −1": {"HSE06": 4.22, "HISS": 4.33, "r²SCAN": 4.32}, "at the valence edge": {"HSE06": 1.6, "HISS": 1.75, "r²SCAN": 1.52}, "at mid-gap": {"HSE06": 1.31, "HISS": 1.16, "r²SCAN": 1.52}, "at the conduction edge": {"HSE06": 1.77, "HISS": 1.72, "r²SCAN": 1.82}}, "against interstitial H, as found at one place 8.6 Å into the Si₀.₅Ge₀.₅": {"at the valence edge, where HSE06 gives that the charge +1": {"HSE06": 0.45, "r²SCAN": 0.44}, "at mid-gap, where HSE06 gives that the charge −1": {"HSE06": 0.43, "r²SCAN": 0.51}, "at the conduction edge, where HSE06 gives that the charge −1": {"HSE06": 0.43, "r²SCAN": 0.51}}}, "reaction_energy_at_mid-gap_eV": {"exchanging atoms with H₂ molecules": {"HSE06": 0.96, "HISS": 1.1, "r²SCAN": 0.81}}, "effect on the gap of Si₀.₅Ge₀.₅": {"bare, it is neutral across the gap; with the passivant, it has a deep level in the gap": ["HSE06", "HISS", "TASK", "r²SCAN"]}, "lowest_held_charges_as_the_Fermi_level_rises_through_that_gap": {"bare": {"HSE06": ["0"], "HISS": ["0"], "TASK": ["0"], "r²SCAN": ["0"]}, "passivated": {"HSE06": ["+1", "−1"], "HISS": ["+1", "−1"], "TASK": ["+1", "−1"], "r²SCAN": ["+1", "−1"]}}, "charge_transition_levels_eV": {"bare": {"0/−1, which are never the lowest together in HSE06": {"HSE06": 3.38, "HISS": 3.79, "TASK": 3.55, "r²SCAN": 3.1}, "0/−2": {"HSE06": 2.28, "HISS": 2.68, "TASK": 2.4, "r²SCAN": 2.01}, "−1/−2, which are never the lowest together in HSE06": {"HSE06": 1.18, "HISS": 1.56, "TASK": 1.25, "r²SCAN": 0.92}}, "passivated": {"+1/0, which are never the lowest together in HSE06": {"HSE06": 0.58, "HISS": 0.72, "TASK": 0.38, "r²SCAN": 0.36}, "+1/−1": {"HSE06": 0.38, "HISS": 0.6, "TASK": 0.15, "r²SCAN": 0.15}, "0/−1, which are never the lowest together in HSE06": {"HSE06": 0.17, "HISS": 0.48, "TASK": -0.08, "r²SCAN": -0.06}}}, "agreement_of_the_functionals": {"spread_of_the_binding_energy_at_mid-gap": "0.36 eV, or 27% of HSE06's binding energy", "all_give_the_reaction_with_the_elements_one_sign": true}, "bare_at_mid-gap_in_HSE06": [{"charge": "0", "net_spin_moment_mu_B": 0, "atoms": [{"atom": "Si105", "bonds_angstrom": {"O150": 1.642, "O209": 1.643, "Ge102": 2.418, "Si103": 2.429}, "bond_angles_degrees": [104.7, 105.6, 106.4, 107.1, 114.8, 117.4], "iao_charge": 1.05, "iao_charge_in_the_clean_stack": 1.49}, {"atom": "Si103", "bonds_angstrom": {"O201": 1.666, "Si96": 2.388, "Si105": 2.429, "Ge95": 2.483}, "bond_angles_degrees": [103.3, 104.2, 109.4, 110.6, 113.0, 116.1], "iao_charge": 0.53, "iao_charge_in_the_clean_stack": 1.09}], "distances_across_the_defect_angstrom": {"Si105–Si103": 2.43}, "new_bonds_angstrom": {"Si103–Si105": 2.43}, "largest_move_of_a_host_atom_angstrom": {"within 5 Å": 0.45, "beyond": 0.17}, "included_correction_for_periodic_images_eV": 0.0}], "passivated_in_HSE06": [{"charge": "+1", "net_spin_moment_mu_B": 0, "atoms": [{"atom": "H213", "bonds_angstrom": {"Si105": 1.634, "Si103": 1.654}, "bond_angles_degrees": [168.3], "iao_charge": -0.21}, {"atom": "Si105", "bonds_angstrom": {"O150": 1.602, "O209": 1.613, "H213": 1.634, "Ge102": 2.407}, "bond_angles_degrees": [95.6, 100.9, 105.0, 110.1, 113.4, 126.7], "iao_charge": 1.31, "iao_charge_in_the_clean_stack": 1.49}, {"atom": "Si103", "bonds_angstrom": {"O201": 1.627, "H213": 1.654, "Si96": 2.353, "Ge95": 2.446}, "bond_angles_degrees": [97.9, 98.0, 109.8, 111.6, 112.4, 124.0], "iao_charge": 0.82, "iao_charge_in_the_clean_stack": 1.09}], "distances_across_the_defect_angstrom": {"Si105–Si103": 3.27}, "new_bonds_angstrom": {"Si103–H213": 1.65, "Si105–H213": 1.63}, "largest_move_of_a_host_atom_angstrom": {"within 5 Å": 0.21, "beyond": 0.08}, "localised_orbitals": [{"eV": 1.0, "spin": "both", "filling": 0.0, "share_on_the_near_atoms": 0.36, "largest_shares": {"Si103": 0.12, "H213": 0.07, "Si105": 0.04, "Si87": 0.03}}], "included_correction_for_periodic_images_eV": 0.06}, {"charge": "0", "net_spin_moment_mu_B": 1, "atoms": [{"atom": "H213", "bonds_angstrom": {"Si103": 1.493}, "iao_charge": -0.11}, {"atom": "Si105", "bonds_angstrom": {"O209": 1.638, "O150": 1.64, "Si103": 2.412, "Ge102": 2.435}, "bond_angles_degrees": [105.5, 105.5, 105.7, 110.1, 112.0, 117.2], "iao_charge": 1.05, "iao_charge_in_the_clean_stack": 1.49}, {"atom": "Si103", "bonds_angstrom": {"H213": 1.493, "O201": 1.65, "Si96": 2.385, "Si105": 2.412}, "bond_angles_degrees": [101.9, 102.7, 106.9, 111.0, 117.2, 117.3], "iao_charge": 0.61, "iao_charge_in_the_clean_stack": 1.09}, {"atom": "Ge95", "bonds_angstrom": {"Si85": 2.363, "Si98": 2.367, "Ge84": 2.414}, "bond_angles_degrees": [110.6, 113.2, 113.6], "iao_charge": -0.12, "iao_charge_in_the_clean_stack": -0.15}], "distances_across_the_defect_angstrom": {"Si105–Si103": 2.41}, "new_bonds_angstrom": {"Si103–Si105": 2.41, "Si103–H213": 1.49}, "broken_bonds_angstrom": {"Ge95–Si103": 3.33}, "largest_move_of_a_host_atom_angstrom": {"within 5 Å": 0.63, "beyond": 0.7}, "hirshfeld_spins": {"Ge95": 0.43, "Si103": 0.08}, "hyperfine_couplings_MHz": [{"atom": "Ge95", "isotope": "Ge-73", "isotropic": -118.6, "principal_values": [-167.0, -94.8, -94.0]}, {"atom": "Si103", "isotope": "Si-29", "isotropic": -102.8, "principal_values": [-115.1, -97.2, -96.0]}, {"atom": "H213", "isotope": "H-1", "isotropic": 55.8, "principal_values": [45.9, 48.5, 73.1]}, {"atom": "Ge77", "isotope": "Ge-73", "isotropic": -22.0, "principal_values": [-26.3, -20.2, -19.4]}], "localised_orbitals": [{"eV": -0.1, "spin": "up", "filling": 1.0, "share_on_the_near_atoms": 0.56, "largest_shares": {"Ge95": 0.31, "H213": 0.09, "Si85": 0.06, "Ge77": 0.05}}, {"eV": 0.99, "spin": "down", "filling": 0.0, "share_on_the_near_atoms": 0.51, "largest_shares": {"Ge95": 0.27, "H213": 0.08, "Si85": 0.06, "Ge77": 0.04}}], "included_correction_for_periodic_images_eV": 0.0}, {"charge": "−1", "net_spin_moment_mu_B": 0, "atoms": [{"atom": "H213", "bonds_angstrom": {"Si103": 1.509}, "iao_charge": -0.16}, {"atom": "Si105", "bonds_angstrom": {"O150": 1.654, "O209": 1.654, "Si103": 2.414, "Ge102": 2.429}, "bond_angles_degrees": [103.2, 103.8, 110.8, 111.8, 112.6, 113.8], "iao_charge": 1.02, "iao_charge_in_the_clean_stack": 1.49}, {"atom": "Si103", "bonds_angstrom": {"H213": 1.509, "O201": 1.724, "Si105": 2.414, "Si96": 2.51, "Ge95": 2.587}, "iao_charge": 0.48, "iao_charge_in_the_clean_stack": 1.09}], "distances_across_the_defect_angstrom": {"Si105–Si103": 2.41}, "new_bonds_angstrom": {"Si103–Si105": 2.41, "Si103–H213": 1.51}, "largest_move_of_a_host_atom_angstrom": {"within 5 Å": 0.64, "beyond": 0.59}, "included_correction_for_periodic_images_eV": 0.03, "near_atoms_angstrom": {"Si103": [0.15, 0.73, -0.15], "H213": [-1.14, 0.39, 0.56], "Si105": [1.75, -0.72, 0.92], "Ge95": [-1.02, -0.78, -1.89], "O201": [0.15, 2.31, 0.55], "O150": [1.14, -1.55, 2.22], "Si96": [1.53, 1.82, -1.94], "O209": [3.0, 0.15, 1.57], "O193": [-1.27, -0.97, 3.09], "Si98": [-2.54, -2.28, -0.75], "Si123": [-0.02, 2.84, 2.05], "O186": [0.43, 1.69, 3.12], "Si119": [-0.2, -2.15, 2.88], "Ge102": [2.86, -2.21, -0.64], "O189": [-3.52, -1.41, 0.3], "O179": [-0.81, -3.27, 1.93], "Ge84": [-2.59, 0.49, -3.31], "H107": [-2.8, 3.29, 0.47], "Ge100": [-3.01, 3.71, -0.98]}}], "hydrogen's_vibrations_in_r²SCAN": {"charge": "−1", "stretches_with_only_that_bond's_atoms_moving_per_cm": [{"bond": "Si103–H213", "length_angstrom": 1.512, "with_H": {"harmonic": 2013, "anharmonic_fundamental": 1937}, "with_D": {"harmonic": 1448, "anharmonic_fundamental": 1409}}], "harmonic_modes_of_its_H_with_all_other_atoms_held_per_cm": [580, 997, 1983], "their_zero_point_energy_eV": {"H": 0.221, "D": 0.156}}, "higher_forms_with_the_passivant": {"charge +1": {"HSE06": [{"eV_higher": 0.15, "net_spin_moment_mu_B": 0, "new_bonds_angstrom": {"Ge102–H213": 1.71, "Si103–Si105": 2.43, "Si105–H213": 1.61}, "broken_bonds_angstrom": {"Ge102–Si105": 3.25}}], "r²SCAN": [{"eV_higher": 0.15, "net_spin_moment_mu_B": 0, "new_bonds_angstrom": {"Ge102–H213": 1.7, "Si103–Si105": 2.44, "Si105–H213": 1.62}, "broken_bonds_angstrom": {"Ge102–Si105": 3.25}}, {"eV_higher": 0.33, "net_spin_moment_mu_B": 0, "new_bonds_angstrom": {"Si96–H213": 1.64, "Si103–Si105": 2.43, "Si103–H213": 1.62}, "broken_bonds_angstrom": {"Si96–Si103": 3.21}}, {"eV_higher": 0.65, "net_spin_moment_mu_B": 0, "new_bonds_angstrom": {"Si103–Si105": 2.41, "O150–H213": 1.0}}, {"eV_higher": 0.73, "net_spin_moment_mu_B": 0, "new_bonds_angstrom": {"Si103–Si105": 2.44, "O201–H213": 0.99}}, {"eV_higher": 0.82, "net_spin_moment_mu_B": 0, "new_bonds_angstrom": {"Si103–Si105": 2.42, "O186–H213": 1.03}}]}, "charge 0": {"HSE06": [{"eV_higher": 0.06, "net_spin_moment_mu_B": 1, "new_bonds_angstrom": {"Si105–H213": 1.48}}], "r²SCAN": [{"eV_higher": 0.08, "net_spin_moment_mu_B": 1, "new_bonds_angstrom": {"Si105–H213": 1.48}}, {"eV_higher": 0.25, "net_spin_moment_mu_B": 1, "new_bonds_angstrom": {"Si103–Si105": 2.41, "Si103–H213": 1.49}, "broken_bonds_angstrom": {"Si96–Si103": 3.26}}, {"eV_higher": 0.34, "net_spin_moment_mu_B": 1, "new_bonds_angstrom": {"Si103–H213": 1.48}}]}, "charge −1": {"r²SCAN": [{"eV_higher": 0.32, "net_spin_moment_mu_B": 0, "new_bonds_angstrom": {"Si103–Si105": 2.43, "Si105–H213": 1.61}}, {"eV_higher": 0.48, "net_spin_moment_mu_B": 0, "new_bonds_angstrom": {"Si103–Si105": 2.4, "Si103–H213": 1.63}}, {"eV_higher": 0.58, "net_spin_moment_mu_B": 0, "new_bonds_angstrom": {"Si105–H213": 1.47}}, {"eV_higher": 3.07, "net_spin_moment_mu_B": 0, "new_bonds_angstrom": {"O150–H213": 0.97}, "broken_bonds_angstrom": {"Si105–O150": 2.42}}, {"eV_higher": 3.22, "net_spin_moment_mu_B": 0, "new_bonds_angstrom": {"O209–H213": 0.98}}]}}, "binding_energy_in_a_second_code_eV": {"about": "r²SCAN single points on the same structures, against a free H atom, with both cells in charge 0 and no correction for their images.", "VASP 6.6.1": 1.17, "our DFT code": 1.16}, "run_times": ["r²SCAN relaxation in our DFT code, 25 runs (212 to 213 atoms): 49 to 911 s each on 16 vCPUs (AMD EPYC, AMD EPYC 9755, Intel Xeon).", "search of the defect's forms with the learned potential PET-MAD, 6 runs (211 to 213 atoms): 167 to 301 s each on 16 vCPUs (AMD EPYC, Intel Xeon).", "r²SCAN single point with a search for lower states in our DFT code, 4 runs (212 to 213 atoms): 142 to 261 s each on 16 vCPUs (AMD EPYC, Intel Xeon).", "r²SCAN rough single points on the proposed forms in our DFT code, 14 runs (211 to 213 atoms): 35 to 303 s each on 16 vCPUs (AMD EPYC, AMD EPYC 9755, Intel Xeon, Intel Xeon 6975P-C).", "r²SCAN relaxation in our DFT code, 57 runs (211 to 213 atoms): 10 to 25 s each on one H100.", "relaxations with a learned potential, and not DFT, 19 runs (211 to 213 atoms): 3 to 14 s each on one shared H100.", "r²SCAN single point with a search for lower states in our DFT code, 8 runs (211 to 212 atoms): 11 to 13 s each on one H100.", "HSE06 relaxation in our DFT code, 7 runs (212 to 213 atoms): 369 to 1,561 s each on 16 vCPUs (AMD EPYC, Intel Xeon).", "HSE06 single point with a search for lower states in our DFT code, 10 runs (211 to 213 atoms): 33 to 38 s each on one H100.", "HSE06 relaxation in our DFT code, 10 runs (211 to 212 atoms): 14 to 37 s each on one H100.", "HISS single point with a search for lower states in our DFT code, 6 runs (211 to 212 atoms): 48 to 49 s each on one H100.", "HISS single point with a search for lower states in our DFT code (212 atoms): 56 s on one H200.", "TASK single point with a search for lower states in our DFT code, 6 runs (211 to 212 atoms): 11 to 14 s each on one H100.", "TASK single point with a search for lower states in our DFT code (212 atoms): 108 s on 16 vCPUs (AMD EPYC).", "r²SCAN displacements of hydrogen in our DFT code (212 atoms): 639 s on 16 vCPUs (AMD EPYC 9755)."]}